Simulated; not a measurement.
{"material": "amorphous WO₃", "defect": "interstitial Na", "method": "These results are calculated by density functional theory, in the hybrid HSE06 unless a key names another functional. The film is modelled by 6 periodic cells, with no surface, which were chosen from 7 for a low energy and a wide gap. First the learned potential PET-MAD-S 1.6 quenched them from the melt at about 70 K/ps, with springs to keep hot anions from pairing. r²SCAN then aged each by keeping whichever of over 100 local disturbances lowered it, and r²SCAN+rVV10 relaxed it to zero stress. Plain r²SCAN then relaxed its atoms once more. Each site is a random hollow of a cell. The film only relaxes about the defect, and isn't melted or annealed with it, so an impurity that was there during growth may be bonded otherwise. The search can move the defect by a bond or more, and to another place at each charge. Our plane-wave PAW DFT code relaxed each charge at fixed volume and spin, first in r²SCAN (500 eV) from distorted starts and from the neighbouring charges' structures, and then in HSE06 (450 eV) from the best of those, at Γ. Spin–orbit coupling and zero-point motion are left out. Charged cells have Kumagai and Oba's correction, and vertical levels that of Gake et al., both in our own code, with the film's dielectric constants from perturbation theory in r²SCAN, at Γ in one to three of its cells.", "known_error": "In our tests, mostly on vacancies, H and main-group guests in oxides and nitrides, a site's thermodynamic level in HSE06 moved by 0.05 eV in VASP at the same structures (root mean square), by 0.2 in a cell four times as large, and by 0.2 with 60% more starts, which moved a mean of six sites by 0.1. Most hardly moved, and a few by 1 eV or more. Those starts moved HSE06's vertical levels by 0.4 eV, and formation energies in both HSE06 and r²SCAN by 0.2, apart from two sites in Si₃N₄. Where we compared them, HSE06's gaps of such cells lay from about 1.5 eV under measured ones (SiO₂ and AlN) to about 1 over (Nb₂O₅), so whether a level near an edge is in a real film's gap isn't settled.", "check_against_measurements": "In HSE06, eleven vertical levels in amorphous oxides were 0.9 eV from measured absorption, photoemission and detrapping energies (root mean square), which misses our bar of 0.6, though an absorption also has the attraction that these leave out. The error in a change was 1.2 eV, against 2.1 for predicting none. HSE06's thermodynamic levels in two silicate glasses failed against redox potentials in melts: under 80% of pairs were in order, and changes were worse than predicting none. A melt compensates each charge and these cells don't, and the errors follow the defect's charge, by about 1 eV for each unit.", "definitions": "A level is the Fermi level at which two relaxed charges are equal in energy, whatever barrier lies between them. A vertical level keeps the atoms of its first charge, and has no attraction between electron and hole. Each method's edges are its own highest filled and lowest empty levels of the same cell with nothing added. They can be tail states, and they and the film's own traps can lie on the miscoordinated atoms that a fast quench leaves. U is the level at which a charge gains an electron less that at which it loses one. It is given only at sites where every carrier is on or beside the defect, and the spin on the Na changes in both steps with no bond between anions made or broken, so its mean needn't be the difference of the mean levels. A carrier counts as spread if under about half of it lies in a sphere of 15 atoms' volume. So small a cell can't hold a shallow, hydrogen-like state. A state with no unpaired electron is spin-restricted. Each method has its own state of each charge, which is the lowest that it found, except that one with a spread carrier has to be 0.7 eV lower to count, and one with a carrier trapped elsewhere 0.5 eV. Charges that weren't tried can be lower, as the film itself can trap further carriers. A bond is any contact within 0.45 Å of the covalent radii's sum that no third atom bridges at over 80°. Formation energies have the Fermi level at the method's own valence edge, and exchange atoms with bcc Na. They leave out what the glass itself gained, where undoing the defect shows a gain. If the Na held all the change, its formal valence would be the charge. An atom's spin or share is that in its Voronoi cell.", "charges_tried": ["+1", "0"], "site": "1 of 6", "place_angstrom": [5.78, 3.19, 11.41], "the_host_cells_atoms_by_number_of_bonds_in_r2scan": {"O": {"1": 15, "2": 64, "3": 2}, "W": {"4": 1, "5": 11, "6": 15}}, "structure_before_relaxing_made_from_the_r2scan_host": {"lattice_angstrom": [[7.698, -0.561, 0.898], [-0.561, 14.321, 0.004], [0.907, 0.011, 14.801]], "positions_angstrom": {"O1": [1.35, 9.5, 7.92], "O2": [3.73, 1.76, 2.95], "O3": [6.06, 6.35, 1.94], "O4": [3.58, 9.76, 12.14], "O5": [6.29, 10.19, 11.89], "O6": [10.1, 3.61, 9.81], "O7": [5.3, 1.0, 10.21], "O8": [7.81, 2.11, 10.06], "O9": [10.26, 9.09, 4.66], "O10": [-0.92, -0.09, 4.93], "O11": [8.85, 5.37, 15.01], "O12": [6.98, 7.35, 10.54], "O13": [1.47, 10.93, 5.85], "O14": [10.16, 1.88, 11.82], "O15": [6.04, 0.47, 13.98], "O16": [12.64, 7.96, 5.04], "O17": [3.41, 7.59, 2.33], "O18": [2.94, 11.73, 7.85], "O19": [9.33, 4.67, 7.25], "O20": [7.71, 2.51, 12.82], "O21": [6.68, 5.74, 7.9], "O22": [13.32, 10.51, 4.89], "O23": [8.38, 12.3, 5.19], "O24": [4.68, 11.65, 13.75], "O25": [2.79, 12.42, 12.19], "O26": [9.25, 10.91, 2.98], "O27": [7.54, -0.59, 10.08], "O28": [14.45, 11.84, 2.8], "O29": [15.32, 9.04, 5.65], "O30": [7.5, 1.92, 3.49], "O31": [13.77, 7.51, 7.34], "O32": [2.96, 8.09, 13.92], "O33": [8.05, 4.69, 2.91], "O34": [3.86, 0.63, 12.33], "O35": [0.86, 11.74, 9.44], "O36": [11.8, 11.4, 2.44], "O37": [4.53, 11.26, 10.05], "O38": [1.59, 0.71, 1.72], "O39": [5.66, 7.35, 14.58], "O40": [6.41, 5.96, 4.95], "O41": [5.16, 14.16, 3.34], "O42": [6.26, 4.53, 14.89], "O43": [10.97, 11.66, 4.98], "O44": [2.15, 10.61, 14.28], "O45": [1.21, 7.3, 3.85], "O46": [2.71, 8.28, 6.01], "O47": [2.48, 6.06, 0.59], "O48": [1.61, 8.01, 11.43], "O49": [3.02, 2.79, 6.29], "O50": [3.92, 9.3, 8.51], "O51": [3.57, -0.01, 6.26], "O52": [0.04, 13.15, 12.0], "O53": [5.75, 1.41, 7.74], "O54": [0.39, 8.53, 13.76], "O55": [9.5, 4.7, 12.18], "O56": [-0.97, 11.02, 7.58], "O57": [8.79, 0.45, 14.3], "O58": [4.68, 4.62, 6.33], "O59": [1.46, 1.26, 4.37], "O60": [5.32, 12.97, 8.17], "O61": [3.41, 4.15, 13.48], "O62": [2.15, 3.82, 3.98], "O63": [4.08, 6.82, 7.68], "O64": [5.48, 3.75, 3.25], "O65": [5.77, 1.68, 1.38], "O66": [7.61, 4.64, 10.55], "O67": [0.95, 3.47, 14.45], "O68": [15.32, 14.36, 8.68], "O69": [1.82, 7.13, 9.02], "O70": [3.18, 13.22, 14.75], "O71": [7.22, 6.05, 12.89], "O72": [12.82, 10.08, 7.37], "O73": [0.56, 13.01, 6.88], "O74": [9.86, 2.79, 2.2], "O75": [5.25, 1.82, 5.08], "O76": [3.35, 1.48, 8.54], "O77": [2.06, 13.84, 10.21], "O78": [3.59, 6.15, 4.65], "O79": [10.97, 9.08, 1.63], "O80": [5.22, 13.01, 11.88], "O81": [1.01, 10.56, 11.9], "W82": [2.88, 4.51, 5.45], "W83": [3.47, 1.08, 10.26], "W84": [5.54, 6.21, 6.75], "W85": [8.1, 6.28, 11.2], "W86": [1.76, 9.12, 12.82], "W87": [7.0, 0.78, 9.23], "W88": [1.99, 2.05, 2.68], "W89": [13.01, 11.81, 3.7], "W90": [4.63, 11.38, 8.18], "W91": [3.36, 11.4, 15.31], "W92": [4.3, 1.49, 6.63], "W93": [13.62, 8.93, 6.13], "W94": [6.47, 5.24, 3.3], "W95": [7.61, 1.66, 14.37], "W96": [0.75, 11.34, 7.63], "W97": [2.8, 7.82, 4.11], "W98": [1.26, 12.29, 11.23], "W99": [5.77, 1.7, 3.2], "W100": [4.83, 11.04, 11.89], "W101": [2.71, 8.23, 7.85], "W102": [3.22, 7.78, 0.5], "W103": [7.18, 5.96, 14.72], "W104": [0.7, -0.03, 5.43], "W105": [4.22, 13.72, 13.23], "W106": [9.05, 3.36, 11.13], "W107": [2.44, 4.53, 14.81], "W108": [9.48, 10.79, 4.98], "Na109": [5.78, 3.19, 11.41]}}, "gap_in_hse06_ev": 3.86, "gap_in_r2scan_ev": 2.8, "levels": [{"charges": "+1/0", "above_valence_edge_in_hse06_ev": 3.44, "below_conduction_edge_in_hse06_ev": 0.41, "above_valence_edge_in_r2scan_ev": 2.62, "notes_on_hse06": ["Here a carrier lies mainly on the film's atoms beyond the defect's first neighbours at charge 0, in a trap that the film has anyway or that the defect made."]}], "states_in_hse06": [{"charge": "+1", "unpaired_electrons": 0, "lowest_of_the_charges_tried_at_fermi_levels": "below 3.44 eV", "formation_energy_in_r2scan_ev": -5.19, "correction_included_in_hse06_ev": 0.21, "bonds_of_the_added_Na": "O at 2.39, O at 2.42, O at 2.45, O at 2.59, O at 2.72 Å", "unpaired_electrons_tried_in_either_method": [0], "starts": {"HSE06": 1, "r²SCAN": 7}, "largest_force_ev_per_angstrom": 0.026, "relaxed_positions_of_atoms_that_moved_over_0.15_angstrom": {"O2": [3.77, 1.94, 2.96], "O7": [5.3, 1.16, 10.22], "O17": [3.22, 7.59, 2.33], "O20": [7.52, 2.56, 12.87], "O27": [7.42, -0.52, 10.02], "O45": [1.14, 7.36, 4.03], "O56": [-0.9, 10.84, 7.6], "Na109": [5.64, 4.09, 12.53]}}, {"charge": "0", "unpaired_electrons": 1, "carriers": "some trapped elsewhere in the film", "lowest_of_the_charges_tried_at_fermi_levels": "above 3.44 eV", "formation_energy_in_r2scan_ev": -2.58, "bonds_of_the_added_Na": "O at 2.40, O at 2.41, O at 2.43, O at 2.60, O at 2.69 Å", "atoms_with_most_spin": [{"atom": "W108", "spin": 0.23, "from_the_added_atom_angstrom": 9.7, "bonds": "O at 1.71, O at 1.86, O at 1.92, O at 1.93, O at 1.94, O at 2.27 Å"}, {"atom": "W97", "spin": 0.2, "from_the_added_atom_angstrom": 7.7, "bonds": "O at 1.68, O at 1.87, O at 1.90, O at 1.95, O at 1.97, O at 2.29 Å"}, {"atom": "W91", "spin": 0.2, "from_the_added_atom_angstrom": 7.7, "bonds": "O at 1.77, O at 1.84, O at 1.93, O at 1.94, O at 2.02, O at 2.04 Å"}, {"atom": "W102", "spin": 0.14, "from_the_added_atom_angstrom": 4.9, "bonds": "O at 1.75, O at 1.82, O at 1.84, O at 1.86, O at 1.90 Å"}], "unpaired_electrons_tried_in_either_method": [1], "starts": {"HSE06": 2, "r²SCAN": 15}, "largest_force_ev_per_angstrom": 0.018, "relaxed_positions_of_atoms_that_moved_over_0.15_angstrom": {"O2": [3.77, 1.92, 2.96], "O7": [5.3, 1.21, 10.23], "O13": [1.28, 10.91, 5.84], "O17": [3.11, 7.59, 2.33], "O18": [2.95, 11.56, 7.76], "O20": [7.53, 2.56, 12.88], "O27": [7.38, -0.52, 9.99], "O39": [5.72, 7.44, 14.76], "O45": [1.1, 7.38, 4.12], "O46": [2.83, 8.24, 6.09], "O52": [0.09, 13.16, 11.86], "O56": [-0.94, 10.87, 7.63], "O60": [5.28, 12.85, 8.02], "O66": [7.54, 4.63, 10.71], "Na109": [5.65, 4.07, 12.54]}}]}